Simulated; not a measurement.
{"formula": "BaZn4Sn3", "space_group": "P4/mmm", "property": "orbital make-up of the electronic states", "method": {"name": "r²SCAN, with Löwdin's projections of the states", "program": "our DFT code", "known_error": "In our tests on 61 crystals, our DFT code and VASP agreed within 0.05 eV on a centre and 1 point on a share nine times in ten, but another choice of orbitals often changes a share by 10 to 60% of itself, and typically moves a centre by 0.1 eV, or by 0.3 for an early metal's d and 0.7 for a metal's p."}, "notes": ["Our DFT code projects the states on free atoms' orbitals, made orthogonal by Löwdin's method, and our own script averages over energy, so counts and shares are approximate.", "A shell's centre is the mean energy of the middle 80% of its filled states, over all its element's atoms, and its marks are the means around their 10% and 90% points. Its count includes its share of the bonds, so a formally empty shell has one too.", "In our tests against measurement (in arXiv:1505.05245 and arXiv:2007.11150), r²SCAN put the d states of Zn and Cd 1.6 to 3.2 eV too high.", "Energies are from the Fermi level, and states are counted down to −17 eV. A shell may have gaps between its marks, so its centre is a mean and needn't be a level. Weight in a distant band can pull a mark far out, and the centre too.", "Densities of states are of both spins, and are converged to about 5%, except beside narrow peaks and in dips. Those at the Fermi level are averaged over about 0.1 eV, so beside a steep edge they take in its tail.", "The rest of the states lies in shells that aren't named, such as most elements' outer s, or in no orbital, as between the atoms. Most metals' empty p shells aren't projected on, so their neighbours' counts and shares take in part of that weight.", "The empty d shell of Ba is projected on for the shares, and not for the counts.", "The d shell of Ba is wide enough to take in part of the neighbours' states, so its weight at the Fermi level can be too high.", "These states are calculated without spin–orbit coupling, which would split Ba 5p and Sn 5p.", "The remaining notes are on the crystal's structure and ground state.", "r²SCAN puts grey tin, the reference for Sn, about 0.1 eV per atom too far below white tin, the metal (against the real difference in Mehl et al., arXiv:2010.07168). So a metal's formation energy can be about 0.1 eV too high for each Sn atom, as our fit to measured intermetallics also finds, with a wide scatter. That changes its energy above the hull only where elemental Sn is a competing phase."], "structure": {"cell": {"a": 4.868, "c": 8.13}, "sites": [["Ba", "1a", 0, 0, 0], ["Zn", "4i", 0, 0.5, 0.3325], ["Sn", "1b", 0, 0, 0.5], ["Sn", "2h", 0.5, 0.5, 0.1768]], "relaxed_in": "r²SCAN", "starting_structure": "a calculated one from the Open Quantum Materials Database"}, "values": {"filled_shells": {"Ba 5p": {"electrons_per_atom": 6.0, "centre_eV": -14.01, "lower_mark_eV": -14.1, "upper_mark_eV": -13.7}, "Zn 3d": {"electrons_per_atom": 10.0, "centre_eV": -7.62, "lower_mark_eV": -7.9, "upper_mark_eV": -7.3}, "Sn 5s": {"electrons_per_atom": 1.7, "centre_eV": -7.64, "lower_mark_eV": -9.6, "upper_mark_eV": -3.1}, "Sn 5p": {"electrons_per_atom": 3.8, "centre_eV": -2.77, "lower_mark_eV": -6.5, "upper_mark_eV": -0.8}}, "states_at_the_fermi_level_per_eV_per_atom": 0.3, "mean_states_per_eV_per_atom_in_ranges_from_the_fermi_level": {"−1.5 to 0 eV": 0.36, "−0.3 to 0 eV": 0.3, "0 to 0.3 eV": 0.25, "0 to 1.5 eV": 0.29}, "shares_at_the_fermi_level_percent": {"Sn 5p": 57, "Ba 5d": 11, "Sn 5s": 4, "Zn 3d": 2, "the rest": 27}, "states_at_the_fermi_level_per_eV_per_atom_of_its_element": {"Ba 5d": 0.25, "Zn 3d": 0.01, "Sn 5s": 0.031, "Sn 5p": 0.46}}, "ground_state": {"method": "r²SCAN", "program": "our DFT code", "energy_above_hull_meV_per_atom": 57, "magnetic_order": "none"}, "notes_on_the_results": {"notes": ["Within 1.5 eV of the Fermi level the density of states, per eV and atom and averaged over about 0.1 eV, is highest (0.58) at the lower end of that range. Within 1.5 eV of the Fermi level it is lowest (0.17) at +0.50 eV."]}, "run_times": {"this_property": ["Our DFT code, r²SCAN single point with density of states, 2 runs (8 atoms, 245 k-points, 1,568-point k-mesh for the density of states): 15 s each on 16 vCPUs (AMD EPYC).", "Of these, the runs added for the analysis of the shells (methods run: r²SCAN) used 4.0 vCPU-minutes.", "Of these, the runs added for the analysis of the Fermi level (methods run: r²SCAN) used 4.0 vCPU-minutes.", "A calculation may also rest on runs that weren't added for it."]}}